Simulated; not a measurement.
{"formula": "Sc2TiNi4Si4", "space_group": "Immm", "property": "plasma frequency and Fermi velocity", "method": {"name": "r²SCAN", "program": "The DFT code and BoltzTraP2 26.3.1", "known_error": "In our tests on 28 metals, its plasma frequencies missed the measured ones by 13% in the median and were mostly too high, most of all in the magnets Fe and FeSn, at 1.7 and 2.6 times the measured."}, "notes": ["BoltzTraP2 interpolated the bands from 11342 irreducible k-points. The sums over the Fermi surface are at 300 K, without spin–orbit coupling. The plasma frequency is Drude's, unscreened. All electrons are taken to have one mean free path λ, which isn't calculated. Correlations that make electrons heavier are left out.", "These are the figures of the magnetic order that is given, and can change much with that order."], "caution": "The crystal's structure or ground state is in some doubt; see the notes after the results.", "values": {"plasma_frequency_eV": 2.45, "rms_fermi_velocity_1e5_m_per_s": 2.39, "resistivity_times_mean_free_path_1e-16_ohm_m2": 22.7, "lowest_plasma_frequency_eV": 2.08, "highest_plasma_frequency_eV": 3.0, "resistivity_times_mean_free_path_along_best_axis_1e-16_ohm_m2": 17.6, "resistivity_times_mean_free_path_along_worst_axis_1e-16_ohm_m2": 27.3}, "structure": {"cell": {"a": 3.8, "b": 6.323, "c": 12.496}, "sites": [["Sc", "4i", 0, 0, 0.374], ["Ti", "2b", 0, 0.5, 0.5], ["Ni", "8l", 0, 0.1972, 0.1773], ["Si", "4g", 0, 0.2975, 0], ["Si", "4j", 0.5, 0, 0.2141]], "relaxed_in": "r²SCAN", "starting_structure": "a calculated one from the Open Quantum Materials Database"}, "ground_state": {"method": "r²SCAN", "program": "dft", "energy_above_hull_meV_per_atom": 45, "magnetic_order": "antiferromagnetic", "kind_of_order_is_decided_in_this_method": false}, "notes_on_the_results": {"notes": ["The plasma frequency is 3.00 eV along a, 2.17 along b and 2.08 along c, with a root mean square of 2.45. On their own k-mesh, these sums have 0.55 states per eV and atom at the Fermi level.", "The resistivity times λ is 17.6 × 10⁻¹⁶ Ω m² along a, 25.9 along c and 27.3 along b, with a harmonic mean of 22.7.", "The remaining notes are on the crystal's structure and ground state.", "The magnetic order is undecided, since the lowest states are too close to rank with confidence. Only some starts reach its moments, and DFT often gives such a metal moments that the real one lacks, so this one's may not be real."]}, "run_times": {"this_property": ["r²SCAN single point with band energies, 56 runs (22 atoms, 384 k-points, spin-polarised): from 82 s (bands at 78 k-points) to 3.5 min (bands at 320 k-points) on 16 vCPUs (AMD EPYC), summing to 2.4 h.", "BoltzTraP2, band interpolation and Boltzmann transport, 4 runs (22 atoms, 16 bands): from 5 s (205 irreducible k-points) to 15 s (1,459 irreducible k-points) on 4 vCPUs (AMD EPYC), summing to 34 s.", "BoltzTraP2, band interpolation and Boltzmann transport, 2 runs (22 atoms, 16 bands): 91 s (4,227 irreducible k-points) and 7.6 min (11,342 irreducible k-points) on 32 vCPUs (AMD EPYC).", "Together these used 43 vCPU-hours."]}}